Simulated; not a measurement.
{"formula": "TlSrVO4", "space_group": "P2_12_12_1", "property": "electronic permittivity and Born charges", "method": {"name": "HSE06 perturbation theory, with the ions held, on the structure from r²SCAN", "program": "dft", "known_error": "In our tests of HSE06 on 19 crystals without moments, the electronic permittivity was typically 2% from the measured one, and at worst 35% too low."}, "notes": ["Those differ slightly, which adds to the error of any difference between the runs, and can by itself fail a check.", "The indices and the reflectance, at normal incidence, hold well below the gap and above the vibrations, and the polarisability is by Clausius and Mossotti's relation. A single permittivity is a mean over directions, and the single index and the reflectance follow from the mean electronic permittivity. The principal indices are listed lowest first, and the birefringence is their spread.", "Tensors have x along a and y in the plane of a and b, and a Born tensor is that of the atom at its site's listed position, with a row for each direction of the field. An element's sites are numbered in the structure's order.", "The structure's stability wasn't tested in HSE06.", "The values leave out spin–orbit coupling.", "The remaining notes are on the crystal's structure and ground state.", "In our tests on thirteen oxides of pentavalent V, the gap in r²SCAN was from 13% narrower than the measured one to 30% wider, and more often wider."], "caution": "Some of these results are doubtful; see the notes after them.", "structure": {"cell": {"a": 5.863, "b": 7.572, "c": 10.01}, "sites": [["Tl", "4a", 0.0211, 0.0857, 0.422], ["Sr", "4a", 0.0234, 0.2508, 0.7949], ["V", "4a", 0.0155, 0.5319, 0.418], ["O", "4a", -0.001, 0.4486, 0.5776], ["O", "4a", 0.069, 0.7517, 0.4357], ["O", "4a", 0.238, 0.9923, 0.1643], ["O", "4a", 0.2459, 0.4504, 0.3329]], "relaxed_in": "r²SCAN", "starting_structure": "a measured one from the Crystallography Open Database"}, "values": {"electronic_permittivity": 4.01, "refractive_index": 2.0, "principal_refractive_indices": [1.972, 1.999, 2.039], "birefringence": 0.068, "reflectance_below_the_gap": 0.112, "electronic_polarisability_Å3_per_formula_unit": 13.3, "electronic_permittivity_tensor": [[4.0, 0, 0], [0, 4.16, 0], [0, 0, 3.89]], "born_charges_e": [{"site": "Tl", "mean": 1.98, "tensor": [[1.98, -0.05, 0.01], [-0.08, 2.24, 0], [0.01, 0.1, 1.72]]}, {"site": "Sr", "mean": 2.85, "tensor": [[2.92, 0, 0.08], [0.17, 2.62, -0.08], [0.06, 0.07, 3.02]]}, {"site": "V", "mean": 3.58, "tensor": [[3.47, 0.12, -0.09], [0.19, 3.98, 0.21], [0.06, 0.01, 3.29]]}, {"site": "O1", "mean": -2.1, "tensor": [[-1.62, -0.08, 0.28], [0, -1.73, 0.77], [0.12, 0.45, -2.96]]}, {"site": "O2", "mean": -2.04, "tensor": [[-1.03, -0.45, 0.02], [-0.37, -4.01, -0.32], [0.07, -0.16, -1.08]]}, {"site": "O3", "mean": -2.15, "tensor": [[-2.99, 0.27, -0.77], [0.41, -1.37, 0.27], [-0.64, -0.11, -2.08]]}, {"site": "O4", "mean": -2.12, "tensor": [[-2.72, 0.6, 0.75], [0.62, -1.73, -0.39], [0.68, -0.12, -1.91]]}]}, "ground_state": {"method": "r²SCAN", "program": "dft", "energy_above_hull_meV_per_atom": 0, "magnetic_order": "none"}, "notes_on_the_results": {"notes": ["The field's k-mesh was a little too coarse. So HSE06's response is corrected by two thirds of the change that r²SCAN shows from that mesh to a converged one, since HSE06's electronic permittivity changed by about that share in our tests. Uncorrected, the mean electronic permittivity is 3.98."]}, "run_times": {"this_property": ["HSE06 single point (28 atoms, 8 k-points): 13 s on 16 vCPUs (AMD EPYC).", "HSE06 DFPT permittivity and Born charges with their ground state (28 atoms, 8 k-points): 21 min on 16 vCPUs (Intel Xeon).", "r²SCAN DFPT permittivity and Born charges with their ground state (28 atoms, 8 k-points): 2.9 min on 16 vCPUs (Intel Xeon).", "r²SCAN DFPT permittivity and Born charges with their ground state (28 atoms, 24 k-points, further k-points of its own for the field's response): 64 s on 4 vCPUs (Intel Xeon 6975P-C).", "Together these used 6.4 vCPU-hours."]}}